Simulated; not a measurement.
{"formula": "Ac2CrO6", "space_group": "C2/c", "property": "electric field gradients and quadrupole couplings", "method": {"name": "r²SCAN", "program": "dft", "known_error": "In our tests on 74 crystals, 83 quadrupole couplings of various elements lay typically 10% from the measured ones, and within 25% four times in five, though small ones can be far off."}, "notes": ["The gradients are for atoms at rest. Vzz is the tensor's principal value of largest size. A coupling is the size of eQVzz/h, for the isotope's tabulated quadrupole moment Q (Stone, IAEA, INDC(NDS)-0833, 2021). A site's number counts its element's sites in the structure's order.", "We haven't compared a gradient at Ac with measurement, so the known error doesn't cover it.", "The values leave out spin–orbit coupling.", "The remaining notes are on the crystal's structure and ground state.", "The gap in r²SCAN is typically 20 to 30% too narrow, by our tests."], "caution": "Some of these results are doubtful; see the notes after them.", "values": {"sites": {"Cr": {"Vzz_1e21_V_per_m2": 1.33, "asymmetry": 0.25, "isotope": "53Cr", "quadrupole_coupling_size_MHz": 4.81, "highest_NQR_line_MHz": 2.43}, "Ac": {"Vzz_1e21_V_per_m2": -12.8, "asymmetry": 0.47}, "O1": {"Vzz_1e21_V_per_m2": 3.51, "asymmetry": 0.41, "Vzz_axis": "towards a neighbouring Cr", "isotope": "17O", "quadrupole_coupling_size_MHz": 2.17, "highest_NQR_line_MHz": 0.633}, "O2": {"Vzz_1e21_V_per_m2": 2.93, "asymmetry": 0.24, "Vzz_axis": "towards a neighbouring Cr", "isotope": "17O", "quadrupole_coupling_size_MHz": 1.82, "highest_NQR_line_MHz": 0.539}, "O3": {"Vzz_1e21_V_per_m2": -1.02, "asymmetry": 0.96, "Vzz_axis": "at 17° to its shortest bond (to Ac)", "isotope": "17O", "quadrupole_coupling_size_MHz": 0.632, "highest_NQR_line_MHz": 0.168}}}, "structure": {"cell": {"a": 15.044, "b": 4.475, "c": 8.673, "beta": 106.89}, "sites": [["Cr", "4e", 0, 0.0433, 0.25], ["Ac", "8f", 0.167, 0.4921, 0.0836], ["O", "8f", 0.0016, 0.2606, 0.4038], ["O", "8f", 0.094, 0.1619, 0.7946], ["O", "8f", 0.245, 0.0162, 0.6223]], "relaxed_in": "r²SCAN", "starting_structure": "a guess, made by putting other elements into another crystal's structure, and relaxing or resizing it with learned potentials"}, "ground_state": {"method": "r²SCAN", "program": "dft", "energy_above_hull_meV_per_atom": 0, "magnetic_order": "none"}, "notes_on_the_results": {"notes": ["By Löwdin's projections, O1's p orbital along the axis of Vzz holds 1.49 electrons, and the two across it 1.61 each on average; O2's p orbital along the axis of Vzz holds 1.48 electrons, and the two across it 1.60 each on average; O3's p orbital along the axis of Vzz holds 1.63 electrons, and the two across it 1.61 each on average. These counts move charge from anions to cations, so they compare only between sites with like neighbours, and to about 0.03 electron. In our tests an imbalance of under 0.2 electron followed the gradient poorly.", "Where the asymmetry is near 1, Vzz's sign and axis say little."]}, "run_times": {"this_property": ["r²SCAN single point with electric field gradients (18 atoms, 144 k-points): 23 s on 16 vCPUs (Intel Xeon).", "r²SCAN single point (18 atoms, 144 k-points): 11 s on 16 vCPUs (AMD EPYC).", "Together these used 9.1 vCPU-minutes."]}}